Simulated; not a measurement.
{"formula": "VBrCl", "space_group": "P3m1", "property": "magnetic ground state among collinear orders", "method": {"name": "r²SCAN+U+rVV10 (U = 1 eV on V)", "program": "dft", "known_error": "On oxides and halides with a U in our tests, it told rightly whether a magnet has a net moment or is an antiferromagnet in 158 of 184, missed measured ordered moments by 0.3 μB on average, and gave an order to 10 of 11 that really have none. Its competing phases and elements may have used any of our builds. Put on one zero, their energies agreed within 0.13 meV per atom in nine of ten, but about one magnetic run in fifty ended in another state."}, "notes": ["The moments are spins alone, and a site's is that within a sphere whose radius is about 0.4 of its atom's shortest bond.", "In our tests on five chlorides and bromides, the gap in r²SCAN with a U was up to 1.5 eV too narrow."], "caution": "Some of these results are doubtful; see the notes after them.", "values": {"magnetic_order": "antiferromagnetic", "kind_of_order_is_decided_in_this_method": true, "net_moment_μB_per_formula_unit": 0.0, "site_moments_μB": {"V": [2.5, -2.5]}, "list_of_orders": [{"order": "the ground state's order (spins opposed in 2/3 of the V–V pairs at 3.73 Å, all at 5.93 Å and 1/3 at 6.46 Å)", "energy_meV_per_magnetic_atom": -16.5}, {"order": "spins opposed in 2/3 of the V–V pairs at 3.73 Å, half at 5.93 Å and 1/3 at 6.46 Å", "energy_meV_per_magnetic_atom": -16.4}, {"order": "spins opposed in 2/3 of the V–V pairs at 3.73 Å, none at 5.93 Å and 1/3 at 6.46 Å", "energy_meV_per_magnetic_atom": -16.3}, {"order": "spins opposed in 2/3 of the V–V pairs at 3.73 Å, all at 5.93 Å and 2/3 at 6.46 Å", "energy_meV_per_magnetic_atom": -16.0}, {"order": "parallel spins", "energy_meV_per_magnetic_atom": 0}]}, "structure": {"cell": {"a": 3.684, "c": 6.004}, "sites": [["V", "1a", 0, 0, 0], ["Br", "1b", "1/3", "2/3", 0.2568], ["Cl", "1c", "2/3", "1/3", 0.7759]], "relaxed_in": "r²SCAN+U+rVV10 (U = 1 eV on V)", "starting_structure": "a calculated one from the Alexandria database"}, "ground_state": {"method": "r²SCAN+U+rVV10", "program": "dft", "energy_above_hull_meV_per_atom": 10}, "notes_on_the_results": {"notes": ["By their coarse meshes of k-points, the list's energies can be several meV off.", "Spins are opposed in 2/3 of the V–V pairs at 3.68 Å.", "This is the lowest state found from 13 collinear starts. The list's distances and energies, per V, are from rougher runs with fewer k-points, on the structure relaxed from parallel spins. With the two compared states relaxed and with the full k-points, this state lies 24 meV per V below parallel spins. The list leaves out further states, from −15.9 up.", "By our own fit to the orders' energies, the V–V pairs at 3.73 Å favour opposed spins, yet this order has 1/3 of them parallel. So a non-collinear order, which this search leaves out, is likely to be lower on the undistorted crystal, although this order's distortion can make up for that.", "In its magnetic order, a distortion strains the crystal by up to 0.6% and shifts atoms by up to 0.03 Å, which is averaged out in the structure that is given."]}}